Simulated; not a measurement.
{"formula": "KAgPo", "space_group": "P4/nmm", "property": "effective masses", "method": {"name": "r²SCAN+rVV10 without spin–orbit coupling or phonons, as the bare bands' conductivity masses, averaged over each edge's carriers at 300 K", "program": "The DFT code and BoltzTraP2 26.3.1", "known_error": "In our tests on two lead chalcogenides, of whose gaps spin–orbit coupling takes much, masses without it were about four times the measured ones or more."}, "notes": ["A carrier's mass is the harmonic mean over directions.", "The distance to the next band is the least at one k-point, among the states within 0.1 eV of the edge.", "Spin–orbit coupling splits a degenerate valence top, and can make the holes' density-of-states mass lighter.", "The remaining notes are on the crystal's structure and ground state.", "Nearly all the compounds of Po from which the hull is built are copies of like elements' compounds, so a missing competing phase is likelier than usual.", "Without spin–orbit coupling, the gap in r²SCAN+rVV10 of a compound of Pb, Bi or Po can be far wider than the real one, as it is in PbTe and Bi₂Te₃.", "With spin–orbit coupling a gap in r²SCAN+rVV10 is usually too narrow, so it needn't be nearer the real one than the gap without."], "caution": "Some of these results are doubtful; see the notes after them.", "values": {"electron_mass_mₑ": 0.098, "electron_masses_by_direction_mₑ": {"in the ab plane": 0.089, "along c": 0.12}, "electron_density_of_states_mass_mₑ": 0.091, "effective_density_of_conduction_states_at_300_K_per_cm3": 6.9e+17, "conduction_bottom_at": "Γ", "distance_to_the_next_conduction_band_eV": 1.18, "hole_mass_mₑ": 0.55, "hole_masses_by_direction_mₑ": {"in the ab plane": 0.39, "along c": 4.0}, "hole_density_of_states_mass_mₑ": 1.5, "effective_density_of_valence_states_at_300_K_per_cm3": 4.6e+19, "valence_top_at": "Γ", "distance_to_the_next_valence_band_eV": 0.0}, "structure": {"origin_choice": 2, "cell": {"a": 4.891, "c": 7.971}, "sites": [["K", "2c", 0.25, 0.25, 0.3231], ["Ag", "2a", 0.75, 0.25, 0], ["Po", "2c", 0.25, 0.25, 0.7819]], "relaxed_in": "r²SCAN+rVV10", "starting_structure": "a guess, made by putting other elements into another crystal's structure, with its cell estimated from like compounds, by learned potentials and a fit to DFT's volumes"}, "ground_state": {"method": "r²SCAN+rVV10", "program": "dft", "energy_above_hull_meV_per_atom": 7, "magnetic_order": "none"}, "notes_on_the_results": {"notes": ["Spin–orbit coupling, which is left out, takes much of HSE06's gap, so the real masses may be far from these, and even several times lighter.", "Two bands meet at the valence top, to within 5 meV.", "Spin–orbit coupling may invert these bands, which would make these masses false."]}, "run_times": {"this_property": ["r²SCAN+rVV10 single point with band energies, 3 runs (6 atoms, 128 k-points): from 25 s (bands at 1 k-point) to 38 s (bands at 115 k-points) on 4 vCPUs (Intel Xeon), summing to 99 s.", "r²SCAN+rVV10 single point with band energies, 4 runs (6 atoms, 128 k-points): from 8 s (bands at 250 k-points) to 19 s (bands at 256 k-points) on 16 vCPUs, summing to 51 s.", "BoltzTraP2, band interpolation and Boltzmann transport (6 atoms, 4 bands, 637 irreducible k-points): 15 s on 4 vCPUs (Intel Xeon).", "Together these used 21 vCPU-minutes."]}}